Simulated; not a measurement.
{"formula": "SrAuZn", "space_group": "P-6m2", "property": "Bader charges", "method": {"name": "r²SCAN, with Bader's analysis of the density", "program": "our DFT code", "known_error": "In our tests on over 100 crystals, our DFT code's and VASP's mean charges of an element differed by 0.01 e in the median, and by about 0.3 e at most, in perchlorates, where our DFT code's match a calculation with all the electrons."}, "notes": ["A Bader charge is not an oxidation state: in a salt it's usually smaller, and in an alloy it also counts how the atoms share the space.", "Our own script averages the atoms' charges, and gives any maximum of the density on a bond between two like atoms of a non-metal or metalloid to those atoms.", "Electrons between the atoms, as in an electride, count as an atom's unless the density has a maximum there.", "The values leave out spin–orbit coupling."], "caution": "The crystal's structure or ground state is in some doubt; see the notes after the results.", "structure": {"cell": {"a": 4.524, "c": 4.25}, "sites": [["Sr", "1a", 0, 0, 0], ["Au", "1d", "1/3", "2/3", 0.5], ["Zn", "1f", "2/3", "1/3", 0.5]], "relaxed_in": "r²SCAN", "starting_structure": "a calculated one from the Alexandria database"}, "values": {"mean_charges_e": {"Sr": 1.41, "Au": -1.28, "Zn": -0.13}, "mean_basin_volumes_Å3": {"Sr": 19.9, "Au": 33.4, "Zn": 22.1}}, "ground_state": {"method": "r²SCAN", "program": "our DFT code", "energy_above_hull_meV_per_atom": 0, "magnetic_order": "none"}, "notes_on_the_results": {"notes": ["The remaining notes are on the crystal's structure and ground state.", "Learned potentials relaxed some other structures of this formula and put them higher, and DFT didn't calculate them, so one may still be lower."]}, "run_times": {"this_property": ["Our DFT code, r²SCAN single point with Bader charges (3 atoms, 3,600 k-points): 21 s on 4 vCPUs (Intel Xeon)."]}}